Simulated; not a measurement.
{"formula": "La5YIn3", "space_group": "P6_3/mcm", "property": "magnetic ground state among collinear orders", "method": {"name": "r²SCAN", "program": "dft", "known_error": "On metals with no moment on V to Ni or in an f shell in our tests, it told rightly whether a magnet has a net moment or is an antiferromagnet in 4 of 7, gave moments to 7 of 18 that have no magnetic order, and made weak magnets' moments several times too large. Its competing phases and elements may have used any of our builds. Put on one zero, their energies agreed within 0.13 meV per atom in nine of ten, but about one magnetic run in fifty ended in another state."}, "notes": ["The moments are spins alone, and a site's is that within a sphere whose radius is about 0.4 of its atom's shortest bond.", "A label such as La1 counts that element's sites, in the structure's order.", "The polarisation is averaged over about 0.1 eV.", "r²SCAN can give a metal moments that are too large, or that the real one lacks, and can choose the wrong order."], "caution": "Some of these results are doubtful; see the notes after them.", "values": {"magnetic_order": "ferromagnetic", "kind_of_order_is_decided_in_this_method": true, "net_moment_μB_per_formula_unit": 2.16, "magnetisation_T": 0.087, "site_moments_μB": {"La1": 0.42, "La2": 0.15, "In": -0.05}, "spin_polarisation_at_fermi_level_percent": 44, "list_of_orders": [{"order": "parallel spins", "energy_meV_per_magnetic_atom": 0}, {"order": "spins opposed in all of the La1–La1 pairs at 5.61 Å (0.4 μB on only 2/5 of the La)", "energy_meV_per_magnetic_atom": 12.0}, {"order": "parallel spins (0.4 μB on only 1/5 of the La)", "energy_meV_per_magnetic_atom": 13.3}, {"order": "no moments", "energy_meV_per_magnetic_atom": 27}]}, "structure": {"cell": {"a": 9.725, "c": 7.094}, "sites": [["La", "4d", "1/3", "2/3", 0], ["La", "6g", 0.3414, 0, 0.25], ["Y", "2b", 0, 0, 0], ["In", "6g", 0.6808, 0, 0.25]], "relaxed_in": "r²SCAN", "starting_structure": "a calculated one from the Alexandria database"}, "ground_state": {"method": "r²SCAN", "program": "dft", "energy_above_hull_meV_per_atom": 18}, "notes_on_the_results": {"notes": ["By their coarse meshes of k-points, the list's energies can be several meV off.", "This is the lowest state found from 51 collinear starts. The list's distances and energies, per magnetic atom, are from rougher runs with fewer k-points, on the structure relaxed from parallel spins. With the full k-points, and relaxed only where that promised a gain, the best other state lies 13.7 meV per magnetic atom higher. The atoms that count as magnetic here are 2/5 of the La."]}}